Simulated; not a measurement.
{"formula": "Li2MnTiSe4", "space_group": "P2/m", "property": "relaxed structure and formation energy", "method": {"name": "r²SCAN", "program": "dft", "known_error": "On magnetic metals in our tests, it missed measured formation enthalpies by 0.08 eV per atom and volumes by 2% on average. Its competing phases and elements may have used any of our builds. Put on one zero, their energies agreed within 0.13 meV per atom in nine of ten, but about one magnetic run in fifty ended in another state."}, "notes": ["A learned potential took the relaxation's first steps, and DFT finished it. No distortion of lower symmetry was looked for, except any that an order of spins or orbitals brings, so the crystal may be unstable against one.", "The hull is built from a list of measured and predicted phases of these elements, in the same method. Most of those were relaxed by a learned potential and then loosely by DFT, which in a few left the potential's cell as it was.", "In our tests the cohesive energies of 22 transition metals missed by 0.4 eV per atom on average, and a compound carries its elements' errors in proportion.", "The states at the Fermi level are averaged over about 0.1 eV.", "A label such as Li1 counts that element's sites, in the structure's order.", "Our list of phases has no other structure of this formula, so none was compared.", "Without a U, r²SCAN can turn an insulating sulfide or selenide with moments into a metal, as r²SCAN did GaV₄S₈ in our tests, though most such metals had no gap in HSE06 either.", "r²SCAN can give a metal moments that are too large, or that the real one lacks, and can choose the wrong order."], "structure": {"cell": {"a": 6.583, "b": 3.711, "c": 6.687, "beta": 109.21}, "sites": [["Li", "1a", 0, 0, 0], ["Li", "1e", 0.5, 0.5, 0], ["Mn", "1f", 0, 0.5, 0.5], ["Ti", "1g", 0.5, 0, 0.5], ["Se", "2m", 0.2503, 0, 0.7304], ["Se", "2n", 0.2656, 0.5, 0.2633]], "relaxed_in": "r²SCAN", "before_relaxation": {"source": "a calculated one from the Alexandria database", "space_group": "P2/m", "cell": {"a": 6.581, "b": 3.702, "c": 6.704, "beta": 109.13}, "sites": [["Li", "1a", 0, 0, 0], ["Li", "1e", 0.5, 0.5, 0], ["Mn", "1f", 0, 0.5, 0.5], ["Ti", "1g", 0.5, 0, 0.5], ["Se", "2m", 0.2465, 0, 0.7305], ["Se", "2n", 0.2621, 0.5, 0.2635]]}}, "values": {"formation_energy_eV_per_atom": -1.241, "energy_above_hull_meV_per_atom": 17, "cohesive_energy_eV_per_atom": 3.89, "band_gap_eV": 0.0, "states_at_fermi_level_per_eV_per_atom": 0.15, "unenhanced_sommerfeld_coefficient_mJ_per_K2_per_mol_of_atoms": 0.36, "density_g_per_cm3": 4.66, "volume_Å3_per_atom": 19.29, "magnetic_order": "ferromagnetic", "kind_of_order_is_decided_in_this_method": true, "net_moment_μB_per_formula_unit": 5.0, "dimensions_of_bonding": 3, "is_polar": false, "nearest_neighbours_Å": {"Ti–Se": 2.59, "Mn–Se": 2.62, "Li–Se": 2.7}, "neighbours": {"Li1": "6 Se (4 at 2.75 and 2 at 2.81 Å) [LiSe₆ octahedron, angles 85 to 95°]", "Li2": "6 Se (2 at 2.70 and 4 at 2.73 Å) [LiSe₆ octahedron, angles 85 to 95°]", "Mn": "6 Se (4 at 2.62 and 2 at 2.72 Å) [MnSe₆ octahedron, angles 87 to 93°]", "Ti": "6 Se (4 at 2.59 and 2 at 2.60 Å) [TiSe₆ octahedron]", "Se1": "1 Ti at 2.60 Å, 2 Mn at 2.62 Å and 3 Li (2 at 2.73 and 1 at 2.81 Å)", "Se2": "2 Ti at 2.59 Å, 3 Li (1 at 2.70 and 2 at 2.75 Å) and 1 Mn at 2.72 Å"}, "shortest_distances_of_other_pairs_Å": {"Li–Li": 3.71, "Mn–Mn": 3.71, "Ti–Ti": 3.71, "Mn–Ti": 3.78, "Li–Mn": 3.82, "Li–Ti": 3.82}, "lowest_mixture_of_other_formulas": [{"formula": "Li2TiSe3", "space_group": "C2/m", "share_of_atoms": 0.75, "formation_energy_eV_per_atom": -1.364, "structure_is_from": "Alexandria"}, {"formula": "MnSe", "space_group": "F-43m", "share_of_atoms": 0.25, "formation_energy_eV_per_atom": -0.94, "structure_is_from": "the Materials Project"}], "energy_above_that_mixture_meV_per_atom": 17}, "notes_on_the_results": {"notes": ["Through its 6 Se, Li1 shares edges with 6 Li, 4 Mn and 2 Ti, and corners with 6 Ti. Through its 6 Se, Li2 shares edges with 6 Li, 2 Mn and 4 Ti, and corners with 6 Mn. Through its 6 Se, Mn shares edges with 6 Li, 2 Mn and 4 Ti, and corners with 6 Li. Through its 6 Se, Ti shares edges with 6 Li, 4 Mn and 2 Ti, and corners with 6 Li.", "The formation energy is relative to bcc Li, antiferromagnetic δ-Mn (lower in r²SCAN than its usual form), ω-Ti (lower in r²SCAN than its usual form) and trigonal Se.", "The MnSe in the mixture lies 40 meV per atom below its usual form, which is in space group Fm-3m (COD 1541251).", "It has no gap, as the valence and conduction bands overlap, by at least 0.56 eV."]}, "run_times": {"relaxation_and_ground_state": ["The learned potential PET-OMat, first guess at the structure, which DFT may not use (8 atoms): 8 s on 4 vCPUs (Intel Xeon).", "r²SCAN single point (8 atoms, 54 k-points, spin-polarised): 29 s on 4 vCPUs (Intel Xeon).", "r²SCAN single point, 24 runs (spin-polarised): from 5 s (8 atoms, 240 k-points, light settings) to 74 s (16 atoms, 320 k-points) on 16 vCPUs, summing to 11 min.", "r²SCAN relaxation, 3 runs (spin-polarised): from 27 s (8 atoms, 250 k-points, 6 steps) to 1.9 min (16 atoms, 320 k-points, 5 steps) on 16 vCPUs (Intel Xeon), summing to 3.2 min.", "r²SCAN single point with band energies, 4 runs (8 atoms, 640 k-points, spin-polarised): from 20 s (bands at 5 k-points) to 41 s (bands at 394 k-points) on 16 vCPUs (Intel Xeon), summing to 1.9 min.", "Together these used 4.3 vCPU-hours."]}}